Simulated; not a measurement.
{"formula": "Cu2ZnSiS4", "space_group": "Pmn2_1", "property": "point defect", "of": {"defect": "Mg on Cu's site"}, "method": {"name": "HSE06 supercell at one k-point, with the atoms held where r²SCAN left them after a search in PBEsol, and corrected for its size", "program": "VASP 6.6.1, with our DFT code for the band gap and the permittivities, and pydefect 0.10.1 for the correction", "known_error": "Twenty donors' levels were 0.13 eV from measured ones on average, but the eight deeper than 0.1 eV were 0.3 off and the worst 1.2."}, "notes": ["Charges from +1 to −1 were calculated, in a supercell of 64 atoms whose images lie 11.5 Å apart. There, at one mean-value k-point, away from Γ, VASP relaxed nine defect structures with PBEsol, and then, with r²SCAN, the best at each charge that the defect held. A relaxation stops, often at its first step in the second functional, once it is predicted to gain under 4 meV more in the first or 8 meV in the second, and that gain is counted. One that runs out of steps may have up to 50 meV left. The size correction (after Kumagai and Oba) uses a static permittivity of 8.2 to 9.2 by axis.", "This Mg has its usual valence at a charge of +1, so at −1 the last electrons may be trapped on the host's atoms beside it, or lie in its own 3s shell. Only the nearest neighbours are listed, so longer bonds may be left out.", "The remaining notes are on the crystal's structure and ground state.", "r²SCAN puts Cu's and Ag's filled d levels too high, so such a compound's gap is typically 0.6 to 1.1 eV too narrow, and can close."], "caution": "Some of these results are doubtful; see the notes after them.", "structure": {"cell": {"a": 7.311, "b": 6.41, "c": 6.116}, "sites": [["Cu", "4b", 0.248, 0.1717, 0], ["Zn", "2a", 0, 0.3483, 0.4908], ["Si", "2a", 0, 0.6702, 0.9897], ["S", "2a", 0, 0.3553, 0.8738], ["S", "2a", 0, 0.6804, 0.3405], ["S", "4b", 0.2371, 0.8341, 0.8712]], "relaxed_in": "r²SCAN", "starting_structure": "a measured one from the Crystallography Open Database"}, "values": {"host_band_gap_eV": 2.67, "stable_charges": [1, -1], "transition_levels": [{"charges": "+1/-1", "above_valence_band_eV": 2.51, "below_conduction_band_eV": 0.16}]}, "ground_state": {"method": "r²SCAN", "program": "our DFT code", "energy_above_hull_meV_per_atom": 0, "magnetic_order": "none"}, "notes_on_the_results": {"notes": ["VASP then ran HSE06 on two of the defect's structures and on the perfect cell, with the atoms held. Those are the states that were stable in r²SCAN or might become so, and the hybrid hasn't tested any other charge. The valence-band top is the perfect cell's highest level, moved by r²SCAN's step from its k-point to the true top, and the gap of 2.7 eV is HSE06's by our DFT code.", "As the Fermi level rises through the gap, the defect's charge goes from +1 to −1. (+1/−1) lies 2.51 eV above the valence-band top and 0.16 eV below the conduction-band bottom. It takes more than one electron at once (negative U), and there the charge 0 lies 0.11 eV higher by a hydrogen-like estimate.", "Counting from the valence-band top, the study from r²SCAN's energies, in the same gap, has (+1/−1) at 2.46 eV.", "At a charge of +1, it has 4 S at 2.40 Å, where Cu had 4 S at 2.27 to 2.30 Å. At a charge of −1, it has 4 S at 2.38 to 2.53 Å and 1 Zn at 2.83 Å, where Cu had 4 S at 2.27 to 2.30 Å, and lies 0.3 Å off the site, and one Zn atom has moved 0.8 Å towards the defect's site.", "At a charge of −1 each of the search's usual starting structures that settled in PBEsol left the extra electrons in its conduction band, which lies too low, or just below it, in an orbital that reaches far from the defect. In the perfect supercell, the best of nine other k-points puts the lowest empty level 0.57 eV higher than the usual one does. So four distorted starting structures were relaxed again at that k-point, whose total energies can't be set against the usual one's. The lowest structure that kept those electrons localised was relaxed in r²SCAN at the usual k-point, and kept them there too. Their orbital's largest share, 14%, is on one Zn. In that structure one Zn and one Si have closed up from 3.66 to 2.40 Å apart, and have 14% and 11% of the orbital.", "HSE06 often makes so wide a gap too narrow, by a few tenths of an eV or, in the widest, by over 2 eV, so levels may lie further from one edge or both than is given, and one just inside the true gap may be missed.", "Another form of this crystal is 2 meV per atom lower, so this one may be unstable to a distortion that this supercell can't hold."]}, "run_times": {"this_property": ["Our DFT code, r²SCAN single point (16 atoms, 36 k-points): 14 s on 4 vCPUs (AMD EPYC).", "Our DFT code, HSE06 single point with band energies (16 atoms, 36 k-points, bands at 1 k-point): 91 s on 16 vCPUs (AMD EPYC).", "Our DFT code, r²SCAN single point with band energies (16 atoms, 64 k-points, bands at 4 k-points): 20 s on 4 vCPUs (AMD EPYC).", "Our DFT code, r²SCAN DFPT Γ-point phonons, permittivity and Born charges with their ground state (16 atoms, 54 k-points, 54-point k-mesh for the density and further k-points of its own for the field's response): 68 s on 16 vCPUs (AMD EPYC).", "pydefect, finite-size charge corrections, 11 runs: 1 to 4 s each on 4 vCPUs (AMD EPYC), summing to 25 s.", "Its runs, timed or not, include those on the perfect crystal, and the semilocal search for the defect's structures."]}}